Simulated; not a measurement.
{"formula": "Cs3Pr2HoSe6", "space_group": "C2/m", "property": "electric field gradients and quadrupole couplings", "method": {"name": "r²SCAN+rVV10", "program": "our DFT code", "known_error": "In our tests on 74 crystals, 83 quadrupole couplings of various elements lay typically 10% from the measured ones, and within 25% four times in five, though small ones can be far off."}, "notes": ["The gradients are for atoms at rest. Vzz is the tensor's principal value of largest size. A coupling is the size of eQVzz/h, for the isotope's tabulated quadrupole moment Q (Stone, IAEA, INDC(NDS)-0833, 2021). A site's number counts its element's sites in the structure's order.", "Any hyperfine field from the 4f moments of Pr and Ho is left out.", "The remaining notes are on the crystal's structure and ground state.", "Pr and Ho are calculated as trivalent, with their 4f electrons held in the core, so those moments and levels are left out. Their PAW files are pslibrary's, regenerated with an added f projector that was set by agreement with VASP.", "The gap in r²SCAN+rVV10 is usually too narrow, but the 4f levels that are left out, above all Pr's and Tb's, can really lie inside a wide gap, and make the real one narrower still."], "values": {"sites": {"Cs1": {"Vzz_1e21_V_per_m2": -13.5, "asymmetry": 0.02, "Vzz_axis": "at 41° to its shortest bond (to Se)", "isotope": "133Cs", "quadrupole_coupling_size_MHz": 1.12, "highest_NQR_line_MHz": 0.24}, "Cs2": {"Vzz_1e21_V_per_m2": -13.4, "asymmetry": 0.02, "Vzz_axis": "at 41° to its shortest bond (to Se)", "isotope": "133Cs", "quadrupole_coupling_size_MHz": 1.11, "highest_NQR_line_MHz": 0.238}, "Pr": {"Vzz_1e21_V_per_m2": null}, "Ho": {"Vzz_1e21_V_per_m2": null}, "Se1": {"Vzz_1e21_V_per_m2": 1.06, "asymmetry": 0.06}, "Se2": {"Vzz_1e21_V_per_m2": 1.03, "asymmetry": 0.14}}}, "structure": {"cell": {"a": 7.48, "b": 12.955, "c": 8.702, "beta": 106.66}, "sites": [["Cs", "2a", 0, 0, 0], ["Cs", "4g", 0, 0.3305, 0], ["Pr", "4h", 0, 0.1664, 0.5], ["Ho", "2d", 0, 0.5, 0.5], ["Se", "4i", 0.2422, 0, 0.6917], ["Se", "8j", 0.2244, 0.3391, 0.6905]], "relaxed_in": "r²SCAN+rVV10", "starting_structure": "a calculated one from the Alexandria database"}, "ground_state": {"method": "r²SCAN+rVV10", "program": "our DFT code", "energy_above_hull_meV_per_atom": 7, "magnetic_order_without_4f_moments": "none"}, "notes_on_the_results": {"notes": ["In 10²¹ V/m², Vzz comes out as +3.81 (asymmetry 0.05) at Pr and +1.66 (asymmetry 0.23) at Ho. That isn't given as a value, since the 4f electrons are frozen as a round shell, which leaves out their own gradient."]}, "run_times": {"this_property": ["Our DFT code, r²SCAN+rVV10 single point with electric field gradients (12 atoms, 100 k-points): 6 s on 16 vCPUs (AMD EPYC)."]}}